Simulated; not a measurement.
{"formula": "BaLaCuS3", "space_group": "Pnma", "property": "orbital make-up of the electronic states", "method": {"name": "r²SCAN, with Löwdin's projections of the states", "program": "our DFT code", "known_error": "In our tests on 61 crystals, our DFT code and VASP agreed within 0.05 eV on a centre and 1 point on a share nine times in ten, but another choice of orbitals often changes a share by 10 to 60% of itself, and typically moves a centre by 0.1 eV, or by 0.3 for an early metal's d and 0.7 for a metal's p."}, "notes": ["Our DFT code projects the states on free atoms' orbitals, made orthogonal by Löwdin's method, and our own script averages over energy, so counts and shares are approximate.", "A shell's centre is the mean energy of the middle 80% of its filled states, over all its element's atoms, and its marks are the means around their 10% and 90% points. Its count includes its share of the bonds, so a formally empty shell has one too.", "Energies are from the valence-band top, and states are counted down to −12 eV, or −17 for Ba 5p, La 5d and S 3p. A shell may have gaps between its marks, so its centre is a mean and needn't be a level. Weight in a distant band can pull a mark far out, and the centre too.", "The shares of the highest filled and the lowest empty state are means over any states that are degenerate with them. Those within 0.3 eV can differ, since a flatter band nearby can outweigh that state.", "The rest of the states lies in shells that aren't named, such as most elements' outer s, or in no orbital, as between the atoms. Most metals' empty p shells aren't projected on, so their neighbours' counts and shares take in part of that weight.", "The empty d shell of Ba is projected on for the shares, and not for the counts.", "The d shells of Ba and La are wide enough to take in part of the neighbours' states, so their weight in the filled states can be too high.", "The f shell of La is empty in the free atom, so its count is mixed in from other states, and its weight in the filled states depends much on the projection.", "r²SCAN puts the empty f levels of La too low, so their share of the lowest empty states can be too high.", "These states are calculated without spin–orbit coupling, which would split Ba 5p.", "The remaining notes are on the crystal's structure and ground state.", "A crystal with this formula and space group has been made, but this one began from another, predicted structure, and needn't have the same arrangement of atoms.", "r²SCAN puts Cu's and Ag's filled d levels too high, so such a compound's gap is typically 0.6 to 1.1 eV too narrow, and can close."], "caution": "The crystal's structure or ground state is in some doubt; see the notes after the results.", "structure": {"cell": {"a": 9.167, "b": 4.178, "c": 15.4}, "sites": [["Ba", "4c", 0.0727, 0.25, 0.1984], ["La", "4c", 0.3016, 0.25, 0.9535], ["Cu", "4c", 0.1349, 0.25, 0.6336], ["S", "4c", 0.192, 0.25, 0.7807], ["S", "4c", 0.3426, 0.25, 0.546], ["S", "4c", 0.492, 0.25, 0.1041]], "relaxed_in": "r²SCAN", "starting_structure": "a calculated one from the Open Quantum Materials Database"}, "values": {"filled_shells": {"Ba 5p": {"electrons_per_atom": 6.0, "centre_eV": -12.44, "lower_mark_eV": -13.2, "upper_mark_eV": -11.3}, "La 5d": {"electrons_per_atom": 1.8, "centre_eV": null, "lower_mark_eV": null, "upper_mark_eV": -0.8}, "La 4f": {"electrons_per_atom": 0.2, "centre_eV": -1.54, "lower_mark_eV": -3.9, "upper_mark_eV": -0.2}, "Cu 3d": {"electrons_per_atom": 9.8, "centre_eV": -1.57, "lower_mark_eV": -3.1, "upper_mark_eV": -0.4}, "S 3p": {"electrons_per_atom": 5.0, "centre_eV": -2.44, "lower_mark_eV": -4.1, "upper_mark_eV": -0.6}}, "shares_within_0.3_eV_of_the_valence_band_top_percent": {"S 3p": 45, "Cu 3d": 44, "La 5d": 3, "La 4f": 3, "Ba 5d": 1, "the rest": 3}, "shares_within_0.3_eV_of_the_conduction_band_bottom_percent": {"La 5d": 46, "Ba 5d": 29, "S 3p": 7, "Cu 3d": 7, "La 4f": 3, "the rest": 9}, "shares_of_the_highest_filled_state_percent": {"S 3p": 50, "Cu 3d": 35, "La 5d": 5, "La 4f": 4, "Ba 5d": 3, "the rest": 2}, "shares_of_the_lowest_empty_state_percent": {"La 5d": 43, "Ba 5d": 34, "Cu 3d": 8, "S 3p": 6, "La 4f": 1, "the rest": 8}}, "ground_state": {"method": "r²SCAN", "program": "our DFT code", "energy_above_hull_meV_per_atom": 26, "magnetic_order": "none"}, "notes_on_the_results": {"notes": ["Part of La 5d lies far down, among the s bands, which pull its lower mark down to −12.2 eV, and can pull its centre too, which comes out at −3.65 eV, so neither is given as a value.", "The highest energy at which Ba 5p holds most of the states is −12.23 eV, with no empty range between that and the next filled states.", "The remaining notes are on the crystal's structure and ground state.", "The crystal lies 26 meV per atom above another structure of this formula, one from the Materials Project in space group Pnma too but with its atoms arranged differently."]}, "run_times": {"this_property": ["Our DFT code, r²SCAN single point with density of states, 2 runs (24 atoms, 54 k-points, 312-point k-mesh for the density of states): 44 to 55 s each on 16 vCPUs (AMD EPYC).", "Of these, the runs added for the analysis of the shells (methods run: r²SCAN) used 15 vCPU-minutes.", "Of these, the runs added for the analysis of the band edges (methods run: r²SCAN) used 12 vCPU-minutes.", "A calculation may also rest on runs that weren't added for it."]}}